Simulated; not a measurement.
{"formula": "GeTe", "space_group": "R3m", "property": "relaxed structure and ground state", "method": {"name": "OFR2", "program": "VASP 6.6.1", "in_general": "The crystal is relaxed with density functional theory in VASP, a plane-wave PAW code, using OFR2, a meta-GGA functional that takes the density's Laplacian in place of the orbitals' kinetic energy, with spin. DFT starts from a learned potential's guess (PET-MAD or PET-OMat) where that lies near the starting structure, and from the starting structure too where the guess goes far. A few collinear magnetic orders are tried wherever a moment survives, and the relaxation keeps the starting symmetry unless such an order lowers it. All this is at 0 K, for perfectly ordered crystals, without zero-point energy, spin–orbit coupling, a Hubbard U or long-range dispersion forces. VASP gives the energies, forces and stresses, and our own optimiser moves the atoms and the cell, with the stress corrected for the finite cutoff. In our tests 14 of 17 magnets with up to four atoms gave a result, for 4 to 38 core-hours each, and most larger ones hadn't after three hours on 16 CPUs. Its stress missed its energy's slope by enough to move the volumes of elemental H, Mn and Fe by 4 to 5%, and its forces on Zr were noisy by up to 0.08 eV/Å. Two elements that it doesn't take here converged in it to energies that seem too low by over 0.1 eV per atom, and a compound could do the same.", "caveats": ["Spin–orbit coupling, which is left out, may narrow or close this gap. In our tests on 257 tellurides, pooled over methods from PBE and r²SCAN to hybrids and G₀W₀, it took 0.2 eV off the gap in the median, and up to 0.6.", "In our tests this functional took one or more elements, which it isn't run on, to energies that seem too low by over 0.1 eV per atom. A compound could do the same."]}, "values": {"volume_Å3_per_atom": 26.46, "density_g_per_cm3": 6.28, "formation_energy_eV_per_atom": -0.05, "band_gap_eV": 0.45, "least_direct_gap_eV": 0.61, "magnetic_order": "none"}, "structure": {"cell": {"a": 4.152, "c": 10.633}, "sites": [["Ge", "3a", 0, 0, 0], ["Te", "3a", 0, 0, 0.4704]], "relaxed_in": "OFR2", "starting_structure": "a calculated one from the Materials Project", "before_relaxation": {"space_group": "R3m", "cell": {"a": 4.189, "c": 11.037}, "sites": [["Ge", "3a", 0, 0, 0], ["Te", "3a", 0, 0, 0.4634]]}}, "notes_on_the_results": {"notes": ["Relaxed GeTe: space group R3m, 2 atoms in the primitive cell, 26.46 Å³ per atom, 6.28 g/cm³", "Neighbours: Ge has 6 Te (3 at 2.81 and 3 at 3.18 Å). Te has 6 Ge (3 at 2.81 and 3 at 3.18 Å).", "Formation energy: −0.050 eV per atom, from Ge (space group Fd-3m) and trigonal Te (space group P3_121).", "Magnetism: no moments survive from a start with parallel spins.", "Band gap (OFR2): 0.45 eV, indirect, from a point near k = (0.17, 0, 0.74) to the zone-boundary point k = (0.5, 0, 0.5). The least direct gap is 0.61 eV, at the zone-boundary point k = (0.5, 0, 0.5). Spin–orbit coupling, which is left out, may narrow or close this gap. In our tests on 257 tellurides, pooled over methods from PBE and r²SCAN to hybrids and G₀W₀, it took 0.2 eV off the gap in the median, and up to 0.6. Here k is in the reciprocal axes of the conventional cell."]}, "run_times": {"this_calculation": ["VASP, OFR2 single point (2 atoms, 108 k-points, spin-polarised, light settings): 23 s on 4 vCPUs (Intel Xeon).", "The learned potential PET-OMat, finite-difference Hessian to precondition DFT's relaxation, 2 runs (2 atoms): 8 to 12 s each on 4 vCPUs (AMD EPYC).", "VASP, OFR2 relaxation, 2 runs (2 atoms): 1.7 min (108 k-points, 5 steps) and 1.9 min (7×7×7 k-mesh, 4 steps) on 4 vCPUs (Intel Xeon).", "VASP, OFR2 single point with band energies (2 atoms, 7×7×7 k-mesh, bands at 316 k-points): 1.9 min on 4 vCPUs (AMD EPYC).", "Together these used 24 vCPU-minutes."]}}